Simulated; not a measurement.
{"formula": "BiScO3", "space_group": "C2/m", "property": "dielectric response", "method": {"name": "r²SCAN perturbation theory, at 0 K", "program": "dft", "known_error": "In our tests of r²SCAN on salts of Pb or Bi, without spin–orbit coupling, no electronic permittivity under 10 was compared with a measurement."}, "notes": ["The indices and the reflectance, at normal incidence, hold well below the gap and above the vibrations, and the polarisability is by Clausius and Mossotti's relation. A single permittivity is a mean over directions, and the single index and the reflectance follow from the mean electronic permittivity. The principal indices are listed lowest first, and the birefringence is their spread.", "Tensors have x along a and y in the plane of a and b, and a Born tensor is that of the atom at its site's listed position, with a row for each direction of the field. An element's sites are numbered in the structure's order.", "The listed frequencies are harmonic, at Γ and transverse, with each degenerate set given once, and a negative one is imaginary. Stability away from Γ wasn't calculated.", "The remaining notes are on the crystal's structure and ground state.", "With spin–orbit coupling a gap in r²SCAN is usually too narrow, so it needn't be nearer the real one than the gap without."], "caution": "Some of these results are doubtful; see the notes after them.", "values": {"static_permittivity": null, "electronic_permittivity": 5.21, "ionic_permittivity": null, "refractive_index": 2.28, "principal_refractive_indices": [2.241, 2.293, 2.315], "birefringence": 0.073, "reflectance_below_the_gap": 0.153, "electronic_polarisability_Å3_per_formula_unit": 9.97, "static_permittivity_tensor": null, "electronic_permittivity_tensor": [[5.22, 0, -0.16], [0, 5.26, 0], [-0.16, 0, 5.16]], "born_charges_e": [{"site": "Bi", "mean": 4.07, "tensor": [[3.22, 0, 0.54], [0, 5.05, 0], [0.54, 0, 3.94]]}, {"site": "Sc", "mean": 3.93, "tensor": [[4.29, 0, -0.56], [0, 3.56, 0], [-0.46, 0, 3.93]]}, {"site": "O1", "mean": -2.6, "tensor": [[-2.07, 0, 0.12], [0, -3.2, 0], [0.31, 0, -2.52]]}, {"site": "O2", "mean": -2.58, "tensor": [[-2.94, 0, 0.27], [0, -1.95, 0], [-0.09, 0, -2.87]]}, {"site": "O3", "mean": -2.81, "tensor": [[-2.5, 0, -0.38], [0, -3.45, 0], [-0.3, 0, -2.48]]}], "infrared_active_frequencies_cm-1": [106, 155, 168, 184, 305, 348, 377, 390, 411, 493, 507, 522], "permittivity_that_each_adds": null, "other_optical_frequencies_cm-1": [-44, 96, 122, 152, 241, 253, 295, 318, 348, 370, 402, 461, 490, 551, 562], "highest_polar_longitudinal_frequency_cm-1": 632}, "structure": {"cell": {"a": 11.039, "b": 3.971, "c": 6.573, "beta": 97.07}, "sites": [["Bi", "4i", 0.124, 0, 0.3504], ["Sc", "4i", 0.3658, 0, 0.0815], ["O", "4i", 0.1651, 0, 0.0093], ["O", "4i", 0.3167, 0, 0.3782], ["O", "4i", 0.4475, 0, 0.8021]], "relaxed_in": "r²SCAN", "starting_structure": "a calculated one from the Alexandria database"}, "ground_state": {"method": "r²SCAN", "program": "dft", "energy_above_hull_meV_per_atom": 38, "magnetic_order": "none"}, "notes_on_the_results": {"notes": ["The static permittivity is too unsure to count as a result. A vibration at Γ is imaginary, at 44i cm⁻¹, so in r²SCAN the crystal would distort, unless zero-point motion or heat holds it. The ions' response holds only at a minimum. Moving the atoms along the vibration at 44i cm⁻¹ would lower the space group to P-1. As calculated, the static permittivity would be 37.9 along b, and from 14.8 to 22.9 in the plane of a and c, with a mean of 25.2.", "The lowest optical vibration's kinetic energy is 82% Bi and 18% O, and the highest one's 95% O.", "By site, the lowest vibration's kinetic energy is 82% Bi and 16% O2.", "The structure's symmetry forbids piezoelectricity.", "The remaining notes are on the crystal's structure and ground state.", "Another structure of this formula, one from the Materials Project in space group C2/c, lies 13 meV per atom below the crystal.", "Without spin–orbit coupling, a wide gap in r²SCAN of an oxide of Bi is typically within about 10% of the measured edge of absorption."]}, "run_times": {"this_property": ["r²SCAN DFPT Γ-point phonons, permittivity and Born charges with their ground state (10 atoms, 72 k-points, further k-points of its own for the field's response): 28 s on 16 vCPUs (AMD EPYC)."]}}